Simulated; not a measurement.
{"formula": "Fr2LiYbI6", "space_group": "Fm-3m", "property": "electric field gradients and quadrupole couplings", "method": {"name": "r²SCAN+rVV10", "program": "dft", "known_error": "In our tests on 74 crystals, none a known magnet or with a U, 83 quadrupole couplings lay typically 10% from the measured ones, but small ones can be far off, and in four salts with nearly degenerate d orbitals Fe's Mössbauer splittings were mostly 1.6 to 3 times too large."}, "notes": ["The gradients are for atoms at rest. Vzz is the tensor's principal value of largest size. A coupling is the size of eQVzz/h, for the isotope's tabulated quadrupole moment Q (Stone, IAEA, INDC(NDS)-0833, 2021).", "Spin–orbit coupling is left out, which can move the gradients at and beside Yb and I. In our tests it moved some heavy elements' by next to nothing, and Bi's in Bi₂Se₃ by over half.", "We haven't compared a gradient at Fr with measurement, so the known error doesn't cover it.", "The gradients are those of the magnetic state, whose order, uneven filling of the orbitals or slight distortion can give a site a gradient or an asymmetry that the structure's symmetry forbids. Where it makes a site's atoms differ, the largest is given. An NQR line leaves out the hyperfine field of that order, which would split it.", "The remaining notes are on the crystal's structure and ground state.", "Nearly all the compounds of Fr from which the hull is built are copies of like elements' compounds, so a missing competing phase is likelier than usual.", "r²SCAN binds trivalent Yb too weakly, by about 0.6 eV for each Yb atom beyond its usual error, and divalent YbCl₂ by 0.4, in our tests against measurement. It also puts Yb's filled 4f levels too high, which narrows the gap of a compound of divalent Yb or closes it.", "r²SCAN+rVV10 can give a metal moments that are too large, or that the real one lacks, and can choose the wrong order."], "caution": "Some of these results are doubtful; see the notes after them.", "structure": {"cell": {"a": 11.854}, "sites": [["Fr", "8c", 0.25, 0.25, 0.25], ["Li", "4a", 0, 0, 0], ["Yb", "4b", 0.5, 0.5, 0.5], ["I", "24e", 0.2479, 0, 0]], "relaxed_in": "r²SCAN+rVV10", "starting_structure": "a guess, made by putting other elements into another crystal's structure, with its cell estimated from like compounds, by learned potentials and a fit to DFT's volumes"}, "values": {"sites": {"Fr": {"Vzz_1e21_V_per_m2": -0.37, "asymmetry": 0.0}, "Li": {"Vzz_1e21_V_per_m2": 0.0}, "Yb": {"Vzz_1e21_V_per_m2": null}, "I": {"Vzz_1e21_V_per_m2": 15.5, "asymmetry": 0.17, "Vzz_axis": "along its bonds to Li and Yb", "isotope": "127I", "quadrupole_coupling_size_MHz": 258, "highest_NQR_line_MHz": 76.9}}}, "ground_state": {"method": "r²SCAN+rVV10", "program": "dft", "energy_above_hull_meV_per_atom": 0, "magnetic_order": "ferromagnetic", "kind_of_order_is_decided_in_this_method": false}, "notes_on_the_results": {"notes": ["In 10²¹ V/m², Vzz comes out as −1.34 (asymmetry 0.00) at Yb. That isn't given as a value, since the f shell may be partly filled, and this calculation can't be relied on for which of its orbitals are filled.", "By Löwdin's projections, I's p orbital along the axis of Vzz holds 1.76 electrons, and the two across it 1.86 each on average. These counts move charge from anions to cations, so they compare only between sites with like neighbours, and to about 0.03 electron. In our tests an imbalance of under 0.2 electron followed the gradient poorly.", "At Fr, a coarser mesh of k-points may change the gradient by up to a quarter, or by 0.04 × 10²¹ V/m² where it is small.", "The remaining notes are on the crystal's structure and ground state.", "The magnetic order is undecided, since the lowest states are too close to rank with confidence. The spins lie 8.3 Å or more apart and hardly couple, so they would be paramagnetic at all but the lowest temperatures.", "A distortion to a lower symmetry strains the crystal by up to 1.0%, which is averaged out in the structure that is given.", "With an open 4f shell on Yb, the crystal may really have a gap: in our tests r²SCAN left none in NaYbS₂, to which HSE06 gave 2.2 eV."]}, "run_times": {"this_property": ["r²SCAN+rVV10 single point with electric field gradients, 2 runs (10 atoms, spin-polarised): 1.8 min (8×8×8 k-mesh) and 3.0 min (1,024 k-points) on 16 vCPUs.", "r²SCAN+rVV10 single point (10 atoms, 6×6×6 k-mesh, spin-polarised): 42 s on 16 vCPUs (AMD EPYC).", "Together these used 88 vCPU-minutes."]}}